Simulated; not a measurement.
{"material": "TiAl(101) on LiCl(110) (rock salt structure)", "family": "metal films on oxides and halides", "design": {"metal": "TiAl(101)", "substrate": "LiCl(110)"}, "interface": "TiAl(101) on LiCl(110) (rock salt structure)", "metal_structure": "L1₀", "model": "A clean film on a clean face, at 0 K. It is strained to a common cell with at least six of its atoms to a layer, and never to a smaller one or a multiple of that, even where the two lattices match, so it usually meets the face at many different sites. The work of adhesion is the work to part them, or twice the metal's surface energy if that is less. The contact angle follows from it by the Young–Dupré equation.", "method": "r²SCAN+rVV10 with PAW at 450 eV, in the DFT code. The learned potential PET-MAD searched for the face's reconstruction and the film's placing, and DFT relaxed the lowest that it found, with the ceramic's lower half held and the film's outer layers rigid. There is no dipole correction. Each material's crystal and surface energy, and an insulator's band edges, were calculated once beforehand, and aren't among this design's timed runs.", "check_against_measurements": {"summary": "The work of adhesion was compared with published wetting, mostly read at second hand (Harding 1970, Ogino 1973, Li 1992, Gladkikh 2015, and others). Nearly all is of liquid drops, whose works were divided by 0.78, the median ratio of the liquids' measured tensions to the calculated surface energies. On 46 pairs, changes were 0.73 J/m² off, against 0.84 for predicting none, but changes of substrate alone were no better than predicting none, and Fe, Co and Ni on silica came out about 1 J/m² too low. So the least change is supported only for a change of metal. A single contact angle, fitted to all pairs, does better, at 0.60. Pairs that reacted in the laboratory were left out, though some are allowed here, such as Ti on MgO. The angle was not scored, and the height and the barrier are unchecked. Three pairs that were found later, on Y₂O₃ and BaTiO₃, were missed by 0.4 to 0.6 J/m², and leave those figures nearly as they are. Only 16 of the listed crystals were compared, so the rest are unchecked, as are films of Sb, Bi and compounds.", "properties": {"work of adhesion": {"bar": "missed, with an error in a change of 0.73 J/m² where at most 0.45 was allowed, and 73% of signs right where 80% were needed", "least_change_taken_as_resolved": "0.8 J/m²"}}, "failed": {"a work of adhesion's change between two substrates": "an error in a change of 0.68 J/m², against a bar of 0.45 and 0.60 for predicting no change"}}, "warnings": ["The film is perfectly ordered, and none of its elements is let gather at a face. Its contact angle is only formal."], "work_of_adhesion_J_per_m2": 0.9, "work_to_part_J_per_m2": 0.9, "work_to_part_before_sides_relax_J_per_m2": 1.11, "work_to_part_by_PET_MAD_J_per_m2": 0.77, "given_back_as_sides_relax_J_per_m2": {"film": 0.13, "ceramic": 0.09}, "contact_angle_degrees": 124, "metal_surface_energy_J_per_m2": 2.05, "ceramic_surface_energy_mean_of_both_faces_J_per_m2": 0.5, "first_layer_above_highest_ceramic_atom_angstrom": 2.41, "first_layer_to_nearest_ceramic_atom": {"Al–Cl": {"least_angstrom": 3.6, "mean_angstrom": 3.82, "film_atoms": 4, "film_atoms_near_the_least": 3, "near_means_within_angstrom": 0.35}, "Al–Li": {"least_angstrom": 2.78, "mean_angstrom": 2.88, "film_atoms": 4, "film_atoms_near_the_least": 4, "near_means_within_angstrom": 0.35}, "Ti–Cl": {"least_angstrom": 2.57, "mean_angstrom": 2.64, "film_atoms": 4, "film_atoms_near_the_least": 4, "near_means_within_angstrom": 0.35}, "Ti–Li": {"least_angstrom": 3.51, "mean_angstrom": 3.64, "film_atoms": 4, "film_atoms_near_the_least": 4, "near_means_within_angstrom": 0.35}}, "in_the_top_angstrom_of_a_cell_of_the_bare_face": "1 Cl and 1 Li", "area_angstrom2": 54.7, "film_principal_strains": [0.0298, -0.04], "angle_as_laid_between_film_shortest_in_plane_bond_and_face_shortest_repeat_degrees": 0.0, "k_mesh": [5, 3, 1], "electron_barrier_with_HSE06_edges_eV": 2.8, "ceramic_HSE06_gap_on_its_mesh_eV": 7.91, "barrier_range_over_the_middle_atoms_eV": 0.27, "barrier_definition": "The bulk's HSE06 conduction edge, lined up on the electrostatic potential at the slab's middle atoms, less the slab's r²SCAN+rVV10 Fermi level. The range is the span of those atoms' line-ups. That span is between single sites of a thin, relaxed slab, and isn't the mean's error. In 173 test designs the innermost atoms alone moved the mean by at most about 0.25 eV.", "bulk_HSE06_and_r2SCAN_edges_seconds_on_16_CPUs": 10, "crystals": ["LiCl is indexed in Fm-3m, with a = 5.080 Å, as DFT relaxed it. It started from the Crystallography Open Database's entry 1010326, which PET-MAD relaxed first.", "TiAl is indexed in P4/mmm, with a = 2.806 Å, c = 4.057 Å, as DFT relaxed it. It started from the Materials Project's entry mp-1953, which PET-MAD relaxed first."], "structure_relaxed_by_PET_MAD": {"cell_angstrom": [[0.0, 5.08, 0.0], [-10.776, 0.0, 0.0], [0.0, 0.0, 27.78]], "elements": ["Cl", "Cl", "Cl", "Li", "Li", "Li", "Cl", "Cl", "Cl", "Li", "Li", "Li", "Cl", "Cl", "Cl", "Li", "Li", "Li", "Cl", "Cl", "Cl", "Li", "Li", "Li", "Cl", "Cl", "Cl", "Li", "Li", "Li", "Ti", "Ti", "Ti", "Ti", "Al", "Al", "Al", "Al", "Ti", "Ti", "Ti", "Ti", "Al", "Al", "Al", "Al", "Ti", "Ti", "Ti", "Ti", "Al", "Al", "Al", "Al", "Ti", "Ti", "Ti", "Ti", "Al", "Al", "Al", "Al"], "positions_angstrom": [[-7.192, 2.537, 5.5], [-3.6, 2.537, 5.5], [-0.008, 2.537, 5.5], [-7.189, 5.066, 5.786], [-3.597, 5.066, 5.786], [-0.005, 5.066, 5.786], [-5.394, 5.078, 7.337], [-1.802, 5.078, 7.337], [-8.986, 5.078, 7.337], [-5.405, 2.533, 7.188], [-1.813, 2.533, 7.188], [-8.997, 2.533, 7.188], [-7.184, 2.54, 9.146], [-3.592, 2.54, 9.146], [0.0, 2.54, 9.146], [-7.184, 0.0, 9.146], [-3.592, 0.0, 9.146], [0.0, 0.0, 9.146], [-5.388, 0.002, 10.962], [-1.784, 0.004, 11.024], [-8.993, 0.004, 11.02], [-5.388, 2.544, 10.889], [-1.848, 2.546, 10.827], [-8.928, 2.546, 10.828], [-7.167, 2.539, 12.699], [-3.612, 2.539, 12.706], [-0.001, 2.555, 12.956], [-7.121, 5.072, 12.672], [-3.66, 5.074, 12.675], [0.005, 5.078, 12.683], [-1.325, 7.698, 15.253], [-4.031, 7.684, 15.214], [-6.77, 7.683, 15.211], [-9.477, 7.697, 15.252], [-0.015, 5.131, 15.5], [-2.678, 5.125, 15.388], [-5.401, 5.117, 15.306], [-8.126, 5.125, 15.382], [-1.369, 4.087, 17.685], [-4.061, 4.101, 17.652], [-6.743, 4.101, 17.65], [-9.435, 4.087, 17.684], [-0.014, 6.673, 17.635], [-2.705, 6.66, 17.604], [-5.402, 6.655, 17.581], [-8.099, 6.658, 17.603], [-1.361, 5.723, 19.972], [-4.055, 5.723, 19.972], [-6.749, 5.723, 19.972], [-9.443, 5.723, 19.972], [-0.014, 8.263, 19.972], [-2.708, 8.263, 19.972], [-5.402, 8.263, 19.972], [-8.096, 8.263, 19.972], [-1.361, 7.367, 22.28], [-4.055, 7.367, 22.28], [-6.749, 7.367, 22.28], [-9.443, 7.367, 22.28], [-0.014, 4.827, 22.28], [-2.708, 4.827, 22.28], [-5.402, 4.827, 22.28], [-8.096, 4.827, 22.28]]}, "structure_relaxed_by_DFT": {"cell_angstrom": [[0.0, 5.08, 0.0], [-10.776, 0.0, 0.0], [0.0, 0.0, 27.78]], "elements": ["Cl", "Cl", "Cl", "Li", "Li", "Li", "Cl", "Cl", "Cl", "Li", "Li", "Li", "Cl", "Cl", "Cl", "Li", "Li", "Li", "Cl", "Cl", "Cl", "Li", "Li", "Li", "Cl", "Cl", "Cl", "Li", "Li", "Li", "Ti", "Ti", "Ti", "Ti", "Al", "Al", "Al", "Al", "Ti", "Ti", "Ti", "Ti", "Al", "Al", "Al", "Al", "Ti", "Ti", "Ti", "Ti", "Al", "Al", "Al", "Al", "Ti", "Ti", "Ti", "Ti", "Al", "Al", "Al", "Al"], "positions_angstrom": [[-7.192, 2.537, 5.5], [-3.6, 2.537, 5.5], [-0.008, 2.537, 5.5], [-7.189, 5.066, 5.786], [-3.597, 5.066, 5.786], [-0.005, 5.066, 5.786], [-5.394, 5.078, 7.337], [-1.802, 5.078, 7.337], [-8.986, 5.078, 7.337], [-5.405, 2.533, 7.188], [-1.813, 2.533, 7.188], [-8.997, 2.533, 7.188], [-7.184, 2.54, 9.146], [-3.592, 2.54, 9.146], [0.0, 2.54, 9.146], [-7.184, 0.0, 9.146], [-3.592, 0.0, 9.146], [0.0, 0.0, 9.146], [-5.388, 0.013, 10.907], [-1.782, 0.021, 10.972], [-8.995, 0.021, 10.97], [-5.389, 2.553, 10.895], [-1.826, 2.561, 10.913], [-8.951, 2.561, 10.911], [-7.158, 2.565, 12.618], [-3.617, 2.565, 12.624], [-0.002, 2.599, 12.864], [-7.093, 5.123, 12.708], [-3.685, 5.123, 12.707], [0.003, 5.162, 12.691], [-1.333, 7.621, 15.221], [-4.035, 7.615, 15.161], [-6.766, 7.615, 15.158], [-9.469, 7.621, 15.224], [-0.014, 5.084, 15.47], [-2.667, 5.068, 15.352], [-5.4, 5.063, 15.264], [-8.135, 5.068, 15.348], [-1.367, 4.056, 17.655], [-4.059, 4.058, 17.618], [-6.744, 4.058, 17.617], [-9.436, 4.057, 17.655], [-0.014, 6.645, 17.594], [-2.712, 6.626, 17.554], [-5.402, 6.615, 17.524], [-8.091, 6.626, 17.553], [-1.36, 5.719, 19.917], [-4.054, 5.719, 19.917], [-6.748, 5.719, 19.917], [-9.442, 5.719, 19.917], [-0.014, 8.259, 19.917], [-2.708, 8.259, 19.917], [-5.401, 8.259, 19.917], [-8.095, 8.259, 19.917], [-1.36, 7.363, 22.225], [-4.054, 7.363, 22.225], [-6.748, 7.363, 22.225], [-9.442, 7.363, 22.225], [-0.014, 4.823, 22.225], [-2.708, 4.823, 22.225], [-5.401, 4.823, 22.225], [-8.095, 4.823, 22.225]]}, "run_times": ["search of a film's placings with PET-MAD (62 atoms): 45 s on 16 vCPUs (AMD EPYC).", "r²SCAN+rVV10 relaxation of a slab, 5 runs (30 to 62 atoms): 35 to 98 s each on 16 vCPUs (AMD EPYC, Intel Xeon).", "r²SCAN+rVV10 levels of a slab (62 atoms): 22 s on 16 vCPUs (AMD EPYC)."]}